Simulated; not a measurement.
{"material": "bilayer GeS", "family": "bilayers of layered halides, oxides and other crystals", "design": {"layer": "GeS"}, "joint": "bilayer GeS", "method": "Two layers in vacuum, at 0 K, with their atoms and lattice relaxed in r²SCAN+rVV10 (PAW, 500 eV, and 700 eV for the lattice). They are also pressed up to 1.2 Å closer and relaxed again, and the lower minimum is kept. Stiffnesses are those between the layers' centres of mass, with each plane of atoms free to move as a whole, and that for shear is the mean of two directions. The parted layers keep the joint's lattice. Where a crystal has two unlike gaps that alternate, only one is calculated. Band gaps are found on a k-mesh, where any spin–orbit shift is r²SCAN's, and any shift to HSE06 is interpolated from a mesh that may be coarser. Energies and forces have no spin–orbit coupling or dipole correction. No other stacking, magnetic order or charge-density wave is sought.", "check_against_measurements": {"summary": "The gap was compared with those of 43 bulk crystals (Crystallography Open Database), 36 of them with halogens outermost. On the 40 that gave a value it was 0.02 Å too wide on average, and 0.11 Å off in a change between two of them, against 1.0 Å for predicting none. Only three had gaps under 2 Å, which came out about 0.16 Å too narrow, and without them the error is 0.09 Å against 0.46. All but one had at most 8 atoms in a layer's cell, as only half of the list does. The comparison leaves out hydroxides, which are unchecked, and five layers with pnictogens outermost that had been compared earlier, one of which was 1.1 Å wider than its bulk crystal. The stiffnesses were compared with 13 crystals' each, nearly all from a bulk crystal's elastic constants or vibrations, which needn't be a bilayer's. A change in the shear stiffness was off by a factor of 2.3, against 2.7 for predicting none, and one in the normal stiffness by a factor of 2.6, which is no better than predicting none. Without that same pnictogen the factors are 1.5 and 1.9. The work of separation is unchecked.", "properties": {"gap between the layers": {"bar": "met", "least_change_taken_as_resolved": "0.35 Å"}}, "failed": {"normal stiffness": "an error in a change of 0.96 in the logarithm, against a bar of 0.25 and 0.88 for predicting no change"}}, "start": "The layers began as they lie in a measured crystal, of space group 62 (the Crystallography Open Database's entry 2107064; Bissert and Hesse, Acta Crystallographica B 34, 1322, 1978). Their gap began at 2.55 Å. Once relaxed, they were pressed 1.2 Å closer and relaxed again, which led to the same energy, within 0.002 J/m².", "spins": "The calculation has no spin polarisation.", "k_mesh": [15, 12], "values": {"normal_stiffness_GPa_per_nm": 81.6, "breathing_mode_per_cm": 46.1, "breathing_mode_share_of_rigid_motion": 0.99, "shear_stiffness_GPa_per_nm": 42.4, "shear_modes_per_cm": [29.8, 36.1], "gap_between_outermost_nuclei_angstrom": 2.64, "nearest_atoms": "Ge–Ge", "nearest_distance_angstrom": 3.39, "work_of_separation_J_per_m2": 0.454, "rigid_pull_angstrom_and_J_per_m2": [[-0.3615, 0.0769], [-0.1815, 0.0164], [-0.0015, 0.0], [0.1785, 0.0115], [0.3585, 0.04], [0.5385, 0.0774], [0.7185, 0.1183], [0.8985, 0.1592], [1.0785, 0.1977]], "one_layer_as_it_lies_in_the_joint": {"method": "HSE06 plus r²SCAN's spin–orbit shift", "band_gap_eV": 2.39}, "bilayer": {"method": "HSE06 plus r²SCAN's spin–orbit shift", "band_gap_eV": 1.99}}, "structure_before_relaxing": {"lattice_angstrom": [[3.641, 0.0, 0.0], [0.0, 4.297, 0.0], [0.0, 0.0, 22.68]], "symbols": ["Ge", "S", "S", "Ge", "Ge", "S", "S", "Ge"], "positions_angstrom": [[2.731, 3.751, 7.382], [0.91, 2.153, 7.685], [2.731, 0.005, 9.76], [0.91, 1.603, 10.063], [0.91, 0.546, 15.298], [2.731, 2.144, 14.995], [0.91, 4.292, 12.92], [2.731, 2.694, 12.617]], "layer": [0, 0, 0, 0, 1, 1, 1, 1]}, "structure": {"lattice_angstrom": [[3.5721, 0.0, 0.0], [0.0, 4.5038, 0.0], [0.0, 0.0, 22.68]], "symbols": ["Ge", "S", "S", "Ge", "Ge", "S", "S", "Ge"], "positions_angstrom": [[2.679, 3.924, 7.398], [0.893, 2.324, 7.683], [2.679, 0.063, 9.726], [0.893, 1.668, 10.021], [0.893, 0.58, 15.284], [2.679, 2.18, 14.998], [0.893, 4.441, 12.956], [2.679, 2.836, 12.661]], "layer": [0, 0, 0, 0, 1, 1, 1, 1]}, "run_times": ["r²SCAN+rVV10 relaxation of the lattice in the DFT code, 2 runs (8 atoms): 51 to 86 s each on 16 vCPUs (AMD EPYC).", "r²SCAN+rVV10 relaxation (8 atoms): 5 s on 16 vCPUs (AMD EPYC).", "r²SCAN+rVV10 relaxation, 2 runs (4 atoms): 139 to 151 s each on 4 vCPUs (Intel Xeon).", "r²SCAN+rVV10 single points, 6 runs (8 atoms): 71 to 135 s each on 16 vCPUs (AMD EPYC, Intel Xeon).", "r²SCAN+rVV10 band edges, 4 runs (4 to 8 atoms): 6 to 8 s each on 16 vCPUs (AMD EPYC).", "r²SCAN spin–orbit band edges, 2 runs (4 to 8 atoms): 23 to 48 s each on 16 vCPUs (AMD EPYC).", "HSE06 band edges, 2 runs (4 to 8 atoms): 30 to 37 s each on 16 vCPUs (AMD EPYC)."]}